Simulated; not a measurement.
{"formula": "Sc4Mg3Ni", "space_group": "P4/mmm", "property": "relaxed structure and formation energy", "method": {"name": "r²SCAN", "program": "dft", "known_error": "On alloys and other crystals with few anions or none in our tests, it missed measured formation enthalpies by 0.05 eV per atom and volumes by 1.5% on average. Its competing phases and elements may have used any of our builds. Put on one zero, their energies agreed within 0.13 meV per atom in nine of ten, but about one magnetic run in fifty ended in another state."}, "notes": ["A learned potential took the relaxation's first steps, and DFT finished it. No distortion of lower symmetry was looked for, except any that an order of spins or orbitals brings, so the crystal may be unstable against one.", "The hull is built from a list of measured and predicted phases of these elements, in the same method. Most of those were relaxed by a learned potential and then loosely by DFT, which in a few left the potential's cell as it was.", "In our tests the cohesive energies of 22 transition metals missed by 0.4 eV per atom on average, and a compound carries its elements' errors in proportion.", "The states at the Fermi level are averaged over about 0.1 eV.", "A label such as Sc1 counts that element's sites, in the structure's order.", "The formation energy is relative to hcp Sc (ferromagnetic in r²SCAN, unlike the real metal; the moments lower that metal by about 40 meV per Sc atom), hcp Mg and ferromagnetic fcc Ni.", "Our list of phases has no other structure of this formula, so none was compared."], "values": {"formation_energy_eV_per_atom": -0.137, "energy_above_hull_meV_per_atom": 23, "cohesive_energy_eV_per_atom": 3.37, "band_gap_eV": 0.0, "states_at_fermi_level_per_eV_per_atom": 0.78, "unenhanced_sommerfeld_coefficient_mJ_per_K2_per_mol_of_atoms": 1.85, "density_g_per_cm3": 3.01, "volume_Å3_per_atom": 21.45, "magnetic_order": "none", "dimensions_of_bonding": 3, "is_polar": false, "nearest_neighbours_Å": {"Sc–Ni": 2.73, "Sc–Mg": 3.18}, "neighbours": {"Sc1": "8 Mg (4 at 3.18 and 4 at 3.20 Å) and 4 Sc at 3.22 Å [cuboctahedron]", "Sc2": "4 Ni at 2.73 Å, 5 Sc (1 at 2.99 and 4 at 3.22 Å) and 4 Mg at 3.24 Å", "Mg1": "8 Sc at 3.20 Å and 4 Mg at 3.22 Å [cuboctahedron]", "Mg2": "8 Sc (4 at 3.18 and 4 at 3.24 Å) and 4 Mg at 3.22 Å [cuboctahedron]", "Ni": "8 Sc at 2.73 Å [cube]"}, "shortest_distances_of_other_pairs_Å": {"Ni–Ni": 3.22, "Mg–Ni": 3.81}, "lowest_mixture_of_other_formulas": [{"formula": "Sc9Mg5Ni4", "space_group": "P4/mmm", "share_of_atoms": 0.562, "formation_energy_eV_per_atom": -0.255, "structure_is_by_analogy": true}, {"formula": "ScMg", "space_group": "Pm-3m", "share_of_atoms": 0.438, "formation_energy_eV_per_atom": -0.039, "structure_is_from": "the Materials Project"}], "energy_above_that_mixture_meV_per_atom": 23}, "structure": {"cell": {"a": 3.221, "c": 16.542}, "sites": [["Sc", "2g", 0, 0, 0.1359], ["Sc", "2g", 0, 0, 0.4095], ["Mg", "1c", 0.5, 0.5, 0], ["Mg", "2h", 0.5, 0.5, 0.2698], ["Ni", "1d", 0.5, 0.5, 0.5]], "relaxed_in": "r²SCAN", "before_relaxation": {"source": "a calculated one from the Alexandria database", "space_group": "P4/mmm", "cell": {"a": 3.256, "c": 16.239}, "sites": [["Sc", "2g", 0, 0, 0.1356], ["Sc", "2g", 0, 0, 0.4071], ["Mg", "1c", 0.5, 0.5, 0], ["Mg", "2h", 0.5, 0.5, 0.2685], ["Ni", "1d", 0.5, 0.5, 0.5]]}}, "notes_on_the_results": {"notes": ["The relaxed crystal is itself among the listed phases, one from Alexandria.", "No lower state came from starting with parallel or opposed spins."]}, "run_times": {"relaxation_and_ground_state": ["The learned potential PET-OMat, first guess at the structure, which DFT may not use (8 atoms): 9 s on 4 vCPUs (AMD EPYC).", "r²SCAN single point, 7 runs (8 atoms): from 9 s (288 k-points, light settings) to 27 s (288 k-points, spin-polarised, light settings) on 4 vCPUs (AMD EPYC), summing to 2.1 min.", "r²SCAN single point, 4 runs (16 atoms, 144 k-points, spin-polarised, light settings): 11 to 16 s each on 16 vCPUs (AMD EPYC), summing to 54 s.", "r²SCAN relaxation (8 atoms, 256 k-points, 4 steps): 17 s on 4 vCPUs (AMD EPYC).", "r²SCAN single point with band energies (8 atoms, 288 k-points, bands at 145 k-points): 5 s on 16 vCPUs (AMD EPYC).", "Together these used 26 vCPU-minutes."]}}